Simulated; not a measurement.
{"formula": "Ca10Bi4O3", "space_group": "I4/mmm", "property": "surface energy and work function", "of": {"face": "(0 0 1)", "terminations": ["CaBi, with Ca2O at 2.44 Å beneath it as cut", "O, with 2 Ca at 0.14 Å beneath it as cut"]}, "method": {"name": "r²SCAN+rVV10 on a slab", "program": "dft", "known_error": "In our r²SCAN tests, work functions were 0.2 eV too low on average and up to 0.7 (37 faces of 16 crystals), and five elements' mean surface energies within 21% of measurement; compounds' are untested."}, "notes": ["The surface stress is rough: in our test on one face of a metal, it went from 0.8 to 1.9 N/m with the mesh and the thickness.", "The cut breaks 17.7 Ca–Bi (3.44 Å) and 4.4 Ca–O (2.33 Å) bonds per nm², for the two new faces together.", "The slab's two sides differ, so its energy and stress are their means, and any pair of numbers is in the order of the terminations.", "The slab is bare and stoichiometric. A learned potential (PET-OMat) chose its cut and starting positions, from which r²SCAN+rVV10 relaxed it, with its middle held. A reconstruction may have been missed, and no other thickness was tried.", "The values leave out spin–orbit coupling."], "values": {"mean_surface_energy_J_per_m2": 0.48, "work_function_eV": [2.1, 3.56], "mean_tensile_surface_stress_averaged_over_directions_N_per_m": 0.9, "outer_atoms_move_out_from_slab_middle_A": [{"Ca": 0.1, "Bi": -0.1}, {"O": -0.44}]}, "structure": {"cell": {"a": 4.752, "c": 36.283}, "sites": [["Ca", "4c", 0, 0.5, 0], ["Ca", "4e", 0, 0, 0.0677], ["Ca", "4e", 0, 0, 0.2126], ["Ca", "8g", 0, 0.5, 0.1358], ["Bi", "4e", 0, 0, 0.3012], ["Bi", "4e", 0, 0, 0.4329], ["O", "2a", 0, 0, 0], ["O", "4e", 0, 0, 0.1318]], "relaxed_in": "r²SCAN+rVV10", "starting_structure": "a calculated one from the Alexandria database", "slab": {"atoms": 17, "thickness_A": 18.1, "surface_cell": {"a": 4.75, "b": 4.75, "gamma": 90.0}}}, "ground_state": {"method": "r²SCAN+rVV10", "program": "dft", "energy_above_hull_meV_per_atom": 82, "magnetic_order": "none"}, "notes_on_the_results": {"notes": ["Another cut of this face gives 0.31 J/m², as the mean of its two sides."]}, "run_times": {"this_property": ["The learned potential PET-OMat, first guess at the structure, which DFT may not use (17 atoms): 8 s on 4 vCPUs (Intel Xeon).", "The learned potential PET-OMat, screening and relaxations of candidate slabs, 4 runs: from 2.1 min (at most 112 atoms, 1 face) to 3.9 min (at most 112 atoms, 12 faces) on 16 vCPUs, summing to 12 min.", "r²SCAN+rVV10 relaxation in a fixed cell, 7 runs (cell with vacuum): from 18 s (17 atoms, 64 k-points, 5 steps) to 9.2 min (102 atoms, 8 k-points, 7 steps) on 16 vCPUs, summing to 28 min.", "r²SCAN+rVV10 single point, 12 runs: from 11 s (17 atoms, 144 k-points, cell with vacuum) to 8.2 min (102 atoms, 24 k-points, cell with vacuum) on 16 vCPUs, summing to 28 min.", "Together these used 18 vCPU-hours.", "These runs were for 7 cuts of its faces together."]}}